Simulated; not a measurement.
{"formula": "K4MnBr6", "space_group": "R-3c", "property": "phonon spectrum", "method": {"name": "harmonic phonons by finite displacements in r²SCAN+U+rVV10", "program": "The DFT code for the forces and phonopy 4.13 for the interpolation, with our own scripts for the force constants and sums", "known_error": "In our tests of r²SCAN on magnetic insulators, mostly with a U, the highest optical frequency at Γ, without any longitudinal shift, was typically 1% from the measured one and at worst 35% (17 crystals), and the entropy, which lacks the spins' part, up to 22% too low (4)."}, "notes": ["The force constants are from frozen waves at 4 distinct wavevectors, on a superlattice that is at least 17 Å across.", "The LO–TO splitting is from Born charges and ε∞ found by perturbation theory with PBEsol+U, on the crystal as relaxed in PBEsol+U, with a U of 3.9 eV on Mn, so the longitudinal modes and the highest frequency are less sure than the rest.", "The optical frequencies at Γ are without the shift of the longitudinal modes.", "The sums over the modes are given whether or not the crystal survives to each temperature, and leave out anharmonicity, thermal expansion and the spins' part.", "An instability between the calculated wavevectors could be missed, as could a weak one to a uniform strain.", "The Debye temperature is that of a Debye spectrum with the same mean frequency, and can lie far from the usual one, which rests on the sound waves.", "The dispersion's lines are in the reciprocal axes of the conventional cell, and run from Γ up to the wave that doubles the primitive cell. A point with * is interpolated, which is least sure for the lowest branches, and can make a real mode imaginary. At ζ = 0 the longitudinal modes have their shift for that direction.", "Wavevectors q are in the reciprocal axes of the conventional cell.", "The remaining notes are on the crystal's structure and ground state.", "In our tests on five chlorides and bromides, the gap in r²SCAN with a U was up to 1.5 eV too narrow.", "r²SCAN+U+rVV10 can choose the wrong magnetic order, or give one to a crystal that really has none."], "caution": "The crystal's structure or ground state is in some doubt; see the notes after the results.", "structure": {"cell": {"a": 12.509, "c": 15.452}, "sites": [["K", "6a", 0, 0, 0.25], ["K", "18e", 0.3793, 0, 0.25], ["Mn", "6b", 0, 0, 0], ["Br", "36f", 0.0327, 0.1916, 0.3985]], "relaxed_in": "r²SCAN+U+rVV10 (U = 1.7 eV on Mn)", "starting_structure": "a calculated one from the Materials Project"}, "values": {"has_imaginary_modes": false, "highest_frequency_cm-1": 192, "optical_frequencies_at_gamma_cm-1": [28, 28, 54, 55, 55, 57, 57, 59, 66, 66, 70, 70, 71, 74, 78, 78, 81, 81, 83, 83, 83, 85, 85, 92, 92, 92, 92, 93, 95, 97, 97, 97, 101, 101, 103, 104, 104, 108, 108, 111, 111, 112, 117, 117, 119, 121, 129, 129, 134, 134, 134, 139, 139, 142, 143, 144, 153, 153, 163, 168, 168, 175, 181], "highest_longitudinal_frequency_at_gamma_cm-1": 192, "frequencies_at_zone_boundary_cm-1": {"q = (1/2, 0, 1/2)": [28, 28, 31, 31, 49, 49, 51, 51, 53, 53, 56, 56, 66, 66, 70, 70, 74, 74, 81, 81, 82, 82, 86, 86, 86, 86, 89, 89, 93, 93, 94, 94, 96, 96, 96, 96, 103, 103, 104, 104, 108, 108, 112, 112, 115, 115, 120, 120, 127, 127, 130, 130, 132, 132, 138, 138, 144, 144, 156, 156, 163, 163, 181, 181, 181, 181], "q = (0, 1/2, 1)": [31, 35, 38, 42, 44, 45, 46, 52, 55, 57, 61, 63, 65, 66, 71, 71, 73, 74, 75, 76, 78, 80, 81, 83, 84, 87, 87, 89, 90, 91, 93, 93, 96, 96, 96, 103, 104, 104, 105, 105, 105, 106, 107, 112, 113, 117, 119, 123, 125, 126, 130, 130, 133, 133, 134, 138, 145, 148, 149, 157, 158, 170, 180, 182, 186, 186], "q = (0, 0, 3/2)": [43, 43, 44, 44, 44, 44, 49, 49, 50, 50, 50, 50, 73, 73, 73, 73, 75, 75, 75, 75, 75, 75, 88, 88, 88, 88, 89, 89, 89, 89, 92, 92, 92, 92, 100, 100, 100, 100, 100, 100, 109, 109, 109, 109, 119, 119, 120, 120, 120, 120, 129, 129, 134, 134, 134, 134, 146, 146, 158, 158, 175, 175, 175, 175, 188, 188]}, "dispersion_cm-1": {"(ζ, 0, 0)": {"ζ = 0": [0, 0, 0, 28, 28, 54, 55, 55, 57, 57, 59, 66, 67, 70, 70, 71, 74, 78, 80, 81, 81, 83, 83, 83, 85, 85, 92, 92, 92, 93, 95, 96, 97, 97, 97, 101, 101, 103, 104, 105, 108, 109, 111, 111, 112, 117, 119, 121, 127, 129, 129, 134, 135, 139, 139, 142, 142, 143, 144, 153, 163, 163, 168, 175, 181, 187], "ζ = 3/4*": [34, 36, 38, 38, 46, 46, 48, 50, 52, 56, 57, 61, 64, 66, 69, 72, 75, 76, 78, 78, 79, 82, 82, 83, 86, 87, 87, 88, 90, 91, 93, 94, 96, 96, 98, 98, 100, 101, 103, 104, 107, 107, 108, 113, 115, 117, 120, 121, 124, 125, 130, 131, 133, 133, 134, 136, 144, 147, 150, 160, 166, 170, 174, 183, 186, 186], "ζ = 3/2": [31, 35, 38, 42, 44, 45, 46, 52, 55, 57, 61, 63, 65, 66, 71, 71, 73, 74, 75, 76, 78, 80, 81, 83, 84, 87, 87, 89, 90, 91, 93, 93, 96, 96, 96, 103, 104, 104, 105, 105, 105, 106, 107, 112, 113, 117, 119, 123, 125, 126, 130, 130, 133, 133, 134, 138, 145, 148, 149, 157, 158, 170, 180, 182, 186, 186]}, "(ζ, ζ, 0)": {"ζ = 0": [0, 0, 0, 28, 28, 54, 55, 55, 57, 57, 59, 66, 67, 70, 70, 71, 74, 78, 80, 81, 81, 83, 83, 83, 85, 85, 92, 92, 92, 93, 95, 96, 97, 97, 97, 101, 101, 103, 104, 105, 108, 109, 111, 111, 112, 117, 119, 121, 127, 129, 129, 134, 135, 139, 139, 142, 142, 143, 144, 153, 163, 163, 168, 175, 181, 187], "ζ = 1/3*": [27, 31, 31, 42, 44, 46, 49, 51, 51, 58, 61, 63, 64, 66, 66, 71, 73, 75, 79, 79, 79, 80, 82, 83, 84, 89, 90, 90, 91, 91, 93, 94, 96, 96, 98, 101, 101, 103, 103, 105, 107, 108, 108, 112, 114, 116, 118, 122, 125, 127, 128, 133, 133, 134, 135, 138, 144, 147, 149, 159, 160, 166, 178, 179, 185, 186], "ζ = 1/2": [31, 35, 38, 42, 44, 45, 46, 52, 55, 57, 61, 63, 65, 66, 71, 71, 73, 74, 75, 76, 78, 80, 81, 83, 84, 87, 87, 89, 90, 91, 93, 93, 96, 96, 96, 103, 104, 104, 105, 105, 105, 106, 107, 112, 113, 117, 119, 123, 125, 126, 130, 130, 133, 133, 134, 138, 145, 148, 149, 157, 158, 170, 180, 182, 186, 186]}, "(0, 0, ζ)": {"ζ = 0": [0, 0, 0, 28, 28, 54, 55, 55, 57, 58, 59, 66, 66, 70, 70, 71, 74, 78, 78, 81, 81, 83, 83, 83, 85, 85, 92, 92, 92, 92, 95, 97, 97, 97, 97, 101, 101, 104, 104, 104, 108, 108, 111, 111, 112, 117, 117, 121, 122, 129, 129, 134, 134, 135, 139, 139, 142, 143, 153, 153, 163, 168, 168, 175, 179, 192], "ζ = 3/4*": [29, 29, 41, 41, 45, 47, 48, 49, 53, 53, 58, 58, 67, 67, 67, 76, 77, 77, 78, 78, 79, 84, 84, 85, 85, 88, 88, 88, 92, 92, 93, 94, 96, 96, 97, 97, 97, 99, 103, 103, 108, 108, 110, 110, 115, 116, 123, 123, 126, 126, 128, 130, 130, 134, 134, 135, 144, 145, 151, 161, 161, 174, 177, 177, 184, 189], "ζ = 3/2": [43, 43, 44, 44, 44, 44, 49, 49, 50, 50, 50, 50, 73, 73, 73, 73, 75, 75, 75, 75, 75, 75, 88, 88, 88, 88, 89, 89, 89, 89, 92, 92, 92, 92, 100, 100, 100, 100, 100, 100, 109, 109, 109, 109, 119, 119, 120, 120, 120, 120, 129, 129, 134, 134, 134, 134, 146, 146, 158, 158, 175, 175, 175, 175, 188, 188]}}, "density_of_states": {"bin_width_cm-1": 10, "percent_of_modes": [0, 0, 1, 4, 5, 6, 5, 9, 11, 12, 10, 6, 6, 8, 3, 3, 3, 2, 4, 0]}, "mean_frequency_cm-1": 100, "mean_frequency_by_element_cm-1": {"K": 106, "Mn": 139, "Br": 89}, "debye_temperature_of_the_mean_frequency_K": 192, "widest_gap_cm-1": 0, "zero_point_energy_meV_per_atom": 18.6, "vibrational_free_energy_meV_per_atom": {"50 K": 17, "100 K": 10, "200 K": -20, "298 K": -62, "600 K": -235, "1000 K": -524}, "vibrational_entropy_J_per_K_mol_atoms": {"50 K": 8.3, "100 K": 20.4, "200 K": 36.0, "298 K": 45.6, "600 K": 62.9, "1000 K": 75.6}, "isochoric_heat_capacity_J_per_K_mol_atoms": {"50 K": 13.5, "100 K": 20.8, "200 K": 23.8, "298 K": 24.4, "600 K": 24.8, "1000 K": 24.9}, "isochoric_specific_heat_at_298_K_J_per_g_K": 0.389, "mean_on_site_force_constant_N_per_m": {"K": 29, "Mn": 69, "Br": 43}, "rms_displacement_along_one_axis_at_298_K_Å": {"K": 0.17, "Mn": 0.131, "Br": 0.149}, "rms_displacement_along_one_axis_at_0_K_Å": {"K": 0.069, "Mn": 0.053, "Br": 0.054}, "rms_displacement_by_axis_at_298_K_Å": {"K": {"c": 0.162, "perpendicular to c": 0.174}, "Mn": {"c": 0.127, "perpendicular to c": 0.132}, "Br": {"c": 0.147, "perpendicular to c": 0.151}}}, "ground_state": {"method": "r²SCAN+U+rVV10", "program": "dft", "energy_above_hull_meV_per_atom": 0, "magnetic_order": "antiferromagnetic", "kind_of_order_is_decided_in_this_method": false}, "notes_on_the_results": {"notes": ["The zone's boundary is listed only where a wave doubles the cell. The softest mode there has 71% of its kinetic energy on Br and 24% on K, and moves the atoms mostly perpendicular to c. K moves furthest.", "The spectrum has no gap wider than 6 cm⁻¹.", "The forces are those of its calculated antiferromagnetic order at 0 K.", "The remaining notes are on the crystal's structure and ground state.", "The magnetic order is undecided, since the lowest states are too close to rank with confidence. The spins lie 7.7 Å or more apart and hardly couple, so they would be paramagnetic at all but the lowest temperatures.", "The gap depends on the order: in r²SCAN+U+rVV10 and on the same k-points, another state, with a net moment of 5.0 μB per formula unit, has a gap that is 0.19 eV narrower."]}, "run_times": {"this_property": ["r²SCAN+U+rVV10 single point, 57 runs (spin-polarised): from 12 s (22 atoms, 16 k-points) to 42 s (44 atoms, 8 k-points) on 16 vCPUs (AMD EPYC), summing to 30 min.", "PBEsol+U single point (22 atoms, 3×3×3 k-mesh, spin-polarised): 20 s on 4 vCPUs (AMD EPYC).", "PBEsol+U single point (22 atoms, 54 k-points, spin-polarised): 12 s on 16 vCPUs (AMD EPYC).", "PBEsol+U relaxation (22 atoms, 3×3×3 k-mesh, spin-polarised, 5 steps): 12 s on 16 vCPUs (AMD EPYC).", "PBEsol+U single point with band energies, 2 runs (22 atoms, 54 k-points, spin-polarised): 17 s (bands at 25 k-points) and 26 s (bands at 34 k-points) on 16 vCPUs (AMD EPYC).", "PBEsol+U DFPT permittivity and Born charges with their ground state (22 atoms, 3×3×3 k-mesh, further k-points of its own for the field's response, spin-polarised): 55 s on 16 vCPUs (AMD EPYC).", "phonopy, phonon spectrum and thermal properties from given force constants (22 atoms): 4 s on 4 vCPUs (AMD EPYC).", "phonopy, phonon density of states from given force constants (22 atoms): 3 s on 4 vCPUs (AMD EPYC).", "phonopy, phonon dispersion from given force constants (22 atoms): 2 s on 4 vCPUs (AMD EPYC).", "Together these used 8.5 vCPU-hours."]}}